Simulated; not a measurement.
{"material": "amorphous Ta₆₉Lu₃₁ oxide", "family": "amorphous high-κ oxides", "design": {"base": "Ta", "second": "Lu", "second_percent": 31, "third": null, "third_percent": 0, "fourth": null, "fourth_percent": 0, "nitrogen": 0}, "nominal_atomic_percent": {"Lu": 9.72, "O": 68.65, "Ta": 21.63}, "method": "One cell of this glass, which learned potentials quenched from the melt and DFT then relaxed. One cell's values scatter about the glass's. Springs kept the hot anions from pairing. So fast a quench leaves more disorder than a real glass has, and the composition may really crystallise or unmix. VASP then calculated the cells in r²SCAN+rVV10 at one k-point, without spin. A cell counts as relaxed if no force is over 0.15 eV/Å. A learned potential proposes how the ions follow a strain or a field, and directions in which it slides are pinned. That can leave one cell's modulus a fifth too high. The moduli are Voigt's averages, an upper bound. Neighbours are counted within 1.32 times the cation's usual distance to its three nearest anions, and their means are over the cations. The mean bond length averages each kind of bond's median. The formation energy is from the elements' crystals and molecules, whose runs had their own cutoff and k-meshes, with no correction. The electrons' responses are plain r²SCAN's. The spectrum is of independent electrons on a finer mesh, with the empty bands raised by HSE06's shift. Tauc's line is fitted where α is 30,000 to 200,000 per cm, and no gap is given where it ends well below the cells' lowest transitions. The index is at 633 nm, from ε∞ in a finite field, with that spectrum's dispersion.", "check_against_measurements": {"summary": "Against measurements on dense films and bulk glasses of oxides and oxynitrides, this method's mean error, and its root-mean-square error in a change, were: density 1% low and 5% (45 cases); Young's modulus 18% low and 21% (29 cases); index 1% high and 3% (34 cases); dielectric constant κ 3% low and 37% (76 cases); Tauc gap 13% low and 23% (31 cases, and 1 with no value). Over amorphous materials of all sorts, they were 1% high and 2% for 50 bond lengths, and 1% high and 13% for 53 coordination numbers. No formation energy or thermal conductivity was compared.", "properties": {"density": {"bar": "met", "least_change_taken_as_resolved": "12%"}, "Young's modulus": {"bar": "missed, with an error in a change of 21% (23% among films), against a bar of 11% and 64% for predicting no change", "least_change_taken_as_resolved": "26%"}, "refractive index": {"bar": "missed, with an error in a change of 4.1% among films, against a bar of 3.5% and 19% for predicting no change", "least_change_taken_as_resolved": "7%"}, "dielectric constant κ": {"bar": "missed, with an error in a change of 37% (45% among films), against a bar of 15% and 90% for predicting no change", "least_change_taken_as_resolved": "57%"}, "Tauc gap": {"bar": "missed, with an error in a change of 23%, against a bar of 9% and 39% for predicting no change", "least_change_taken_as_resolved": "26%"}, "mean bond length": {"bar": "missed, with an error in a change of 2.7% among films, against a bar of 2% and 22% for predicting no change", "least_change_taken_as_resolved": "4%"}, "mean coordination number": {"bar": "missed, with an error in a change of 13% (15% among films), against a bar of 10% and 69% for predicting no change", "least_change_taken_as_resolved": "17%"}}}, "atoms_in_the_cell": {"Lu": 10, "O": 70, "Ta": 22}, "density_g_per_cm3": 8.006, "youngs_modulus_gpa": 77.509, "mean_coordination": 5.812, "mean_bond_length_angstrom": 2.049, "formation_energy_ev_per_atom": -3.247, "static_dielectric_constant": 14.04, "refractive_index": 2.028, "tauc_gap_ev": 4.893, "bulk_modulus_gpa": 59.104, "shear_modulus_gpa": 30.243, "electronic_dielectric_constant": 3.967, "hse06_gap_between_levels_at_gamma_ev": 4.522, "failures": [], "structure_from_the_learned_potential": {"cubic_cell_side_angstrom": 11.27, "positions_angstrom": {"Lu": [[6.278, 2.394, 10.463], [3.001, 7.968, 4.914], [8.321, 0.582, 7.759], [0.922, 0.674, 1.611], [2.398, 7.545, 0.111], [4.865, 4.952, 5.198], [2.747, 4.311, 8.794], [10.041, 2.855, 4.565], [5.357, 8.426, 1.803], [10.74, 6.069, 5.2]], "O": [[4.313, 9.238, 3.567], [1.035, 8.496, 1.387], [11.197, 3.863, 9.479], [3.456, 6.079, 9.963], [10.732, 7.697, 6.787], [9.295, 4.573, 7.626], [10.49, 6.638, 0.25], [11.088, 4.138, 6.013], [6.732, 5.645, 6.611], [4.41, 6.83, 6.276], [3.091, 0.043, 2.282], [4.656, 1.47, 0.514], [10.519, 7.058, 3.073], [4.328, 4.162, 7.254], [8.855, 9.869, 6.518], [3.621, 1.566, 6.634], [6.37, 5.458, 3.707], [8.746, 10.059, 9.075], [11.142, 1.647, 6.327], [8.323, 0.032, 1.216], [9.732, 1.976, 8.66], [4.599, 2.238, 9.1], [3.65, 9.267, 0.57], [2.1, 8.296, 6.898], [3.949, 10.77, 9.337], [10.519, 3.923, 0.909], [8.591, 8.675, 11.225], [2.583, 3.561, 10.743], [9.618, 9.62, 3.897], [3.73, 10.042, 6.093], [5.995, 3.065, 5.399], [1.458, 6.485, 4.624], [10.661, 10.403, 1.924], [2.057, 0.614, 4.784], [5.335, 4.18, 11.229], [4.225, 6.832, 0.997], [8.112, 1.841, 3.388], [8.589, 5.827, 1.749], [8.336, 5.59, 9.952], [1.272, 5.773, 8.172], [1.69, 10.975, 7.687], [6.097, 9.957, 0.289], [1.552, 2.787, 7.752], [2.075, 0.319, 11.113], [2.102, 8.531, 9.354], [10.643, 8.147, 9.212], [7.919, 7.417, 8.025], [3.748, 4.325, 2.174], [4.776, 8.559, 8.32], [1.441, 9.305, 4.009], [1.545, 5.821, 1.497], [6.482, 8.65, 6.041], [6.386, 0.907, 6.8], [8.26, 2.869, 10.97], [7.19, 0.548, 9.768], [7.195, 8.138, 3.217], [9.05, 4.8, 4.276], [6.86, 3.342, 8.409], [6.624, 7.008, 0.37], [8.565, 1.821, 5.896], [8.721, 7.278, 5.077], [7.546, 10.848, 4.2], [3.765, 6.339, 3.745], [2.947, 3.964, 4.743], [10.736, 1.271, 0.132], [0.281, 4.538, 3.395], [5.169, 0.749, 4.169], [1.875, 2.5, 1.942], [10.602, 1.209, 3.292], [5.938, 6.148, 9.0]], "Ta": [[3.358, 2.971, 0.99], [1.72, 1.17, 6.559], [0.909, 7.542, 8.18], [3.766, 11.025, 11.196], [6.916, 1.517, 4.897], [9.156, 0.076, 2.944], [8.593, 6.791, 0.062], [11.012, 5.504, 1.763], [7.888, 9.023, 4.826], [0.076, 8.849, 2.872], [3.22, 9.677, 7.876], [7.987, 6.164, 3.559], [5.133, 5.956, 10.827], [10.878, 3.244, 7.7], [10.06, 2.78, 10.685], [7.613, 5.036, 8.191], [3.642, 10.988, 4.01], [2.353, 5.091, 3.461], [5.097, 2.424, 7.354], [5.818, 7.369, 7.327], [7.76, 10.412, 10.923], [9.304, 8.609, 7.917]]}}, "structure_relaxed_by_dft": {"cubic_cell_side_angstrom": 11.242, "positions_angstrom": {"Lu": [[6.312, 2.477, 10.553], [2.974, 7.913, 4.83], [8.351, 0.635, 7.717], [0.828, 0.248, 1.3], [2.364, 7.628, 0.179], [4.821, 4.913, 5.278], [2.704, 4.237, 8.933], [10.082, 2.819, 4.492], [5.407, 8.519, 1.731], [10.679, 6.094, 5.226]], "O": [[4.172, 9.276, 3.428], [1.108, 8.897, 1.391], [0.096, 3.803, 9.477], [3.375, 6.05, 10.03], [10.702, 7.753, 6.776], [9.338, 4.657, 7.639], [10.497, 6.756, 0.351], [11.09, 4.148, 5.949], [6.713, 5.645, 6.628], [4.393, 6.835, 6.218], [3.069, 0.401, 2.336], [4.83, 1.355, 0.549], [10.51, 7.026, 3.086], [4.305, 4.109, 7.371], [8.8, 9.853, 6.502], [3.639, 1.481, 6.7], [6.326, 5.386, 3.737], [8.885, 10.136, 9.069], [11.112, 1.674, 6.34], [8.153, 0.175, 1.221], [9.738, 2.068, 8.615], [4.695, 2.095, 9.168], [3.69, 9.381, 0.484], [2.081, 8.184, 6.847], [4.026, 10.752, 9.061], [10.566, 3.938, 0.8], [8.568, 8.746, 11.2], [2.784, 3.32, 10.81], [9.594, 9.591, 3.935], [3.682, 9.963, 5.984], [5.954, 3.06, 5.464], [1.429, 6.424, 4.624], [10.334, 10.241, 1.811], [2.036, 0.627, 4.801], [5.516, 4.321, 0.034], [4.216, 6.923, 1.044], [8.082, 1.879, 3.38], [8.557, 5.85, 1.739], [8.364, 5.659, 9.931], [1.222, 5.692, 8.116], [1.636, 10.883, 7.654], [6.091, 10.012, 0.087], [1.6, 2.79, 7.7], [2.381, 0.514, 11.048], [2.037, 8.508, 9.33], [10.566, 7.982, 9.23], [7.855, 7.495, 8.036], [3.432, 3.83, 2.288], [4.673, 8.455, 8.324], [1.29, 9.254, 4.068], [1.545, 5.916, 1.547], [6.427, 8.669, 6.044], [6.4, 0.897, 6.78], [8.345, 2.926, 10.904], [7.235, 0.643, 9.684], [7.153, 8.123, 3.221], [9.049, 4.796, 4.24], [6.886, 3.341, 8.408], [6.621, 7.097, 0.351], [8.568, 1.869, 5.872], [8.659, 7.25, 5.076], [7.512, 10.842, 4.212], [3.752, 6.192, 3.704], [2.878, 3.927, 4.906], [10.619, 1.038, 11.16], [0.293, 4.443, 3.34], [5.171, 0.772, 4.183], [1.32, 2.242, 1.669], [10.569, 1.079, 3.273], [5.926, 6.146, 8.994]], "Ta": [[3.059, 2.429, 1.123], [1.727, 1.157, 6.571], [0.885, 7.47, 8.171], [4.059, 11.02, 10.908], [6.908, 1.55, 4.898], [9.061, 0.069, 2.93], [8.594, 6.858, 0.075], [10.992, 5.471, 1.746], [7.861, 9.015, 4.857], [11.219, 8.815, 2.881], [3.165, 9.596, 7.759], [7.923, 6.135, 3.554], [5.12, 6.017, 10.819], [10.914, 3.303, 7.649], [10.126, 2.709, 10.602], [7.618, 5.041, 8.207], [3.621, 11.034, 3.998], [2.321, 4.963, 3.521], [5.112, 2.378, 7.41], [5.791, 7.357, 7.316], [7.828, 10.506, 10.853], [9.293, 8.627, 7.939]]}}, "run_times": ["melt and quench on the learned potential PET-MAD-S 1.6 (with VASP's single points, to correct its pressure), 6 runs (102 atoms): 5,864 to 8,904 s each on 4 vCPUs (AMD EPYC, Intel Xeon).", "r²SCAN+rVV10 relaxation in VASP, 6 runs (102 atoms): 3,746 to 5,609 s each on 16 vCPUs (AMD EPYC).", "r²SCAN response to a field in VASP, 4 runs (102 atoms): 2,266 to 7,166 s each on 16 vCPUs (AMD EPYC, Intel Xeon).", "r²SCAN+rVV10 force constants in VASP, 4 runs (102 atoms): 1,150 to 1,362 s each on 16 vCPUs (AMD EPYC).", "r²SCAN+rVV10 elastic constants in VASP, 6 runs (102 atoms): 1,557 to 2,297 s each on 16 vCPUs (AMD EPYC, Intel Xeon).", "HSE06 levels in VASP, 4 runs (102 atoms): 448 to 818 s each on 16 vCPUs (AMD EPYC).", "r²SCAN optical spectrum in VASP, 4 runs (102 atoms): 943 to 2,125 s each on 16 vCPUs (AMD EPYC)."]}